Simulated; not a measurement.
{"formula": "ZnS", "space_group": "F-43m", "property": "point defect", "of": {"defect": "O on S's site"}, "method": {"name": "r²SCAN supercell at one k-point, searched from several starting structures in PBEsol, corrected for its size, and set against HSE06's band edges, with the energies of the states that are stable or nearly so from a larger supercell of 128 atoms", "program": "VASP 6.6.1, with our DFT code for the band edges and the permittivity, and pydefect 0.10.1 for the correction", "known_error": "This sort of defect wasn't checked systematically, but donors' levels deeper than 0.1 eV were 0.4 eV from measured ones on average, and anion vacancies' 0.6 eV; formation energies were 0.5 eV off for Schottky and Frenkel pairs, nearly all in halides, and a like calculation of neutral oxygen vacancies was 0.8 eV off; those tests had no larger supercell."}, "notes": ["O₂ is taken as no richer than at 1000 K and 1 bar, and all else is at 0 K.", "An electron that might trap itself beside it wasn't sought. Only the nearest neighbours are listed, so longer bonds may be left out. HSE06 often makes so wide a gap too narrow, by a few tenths of an eV or, in the widest, by over 2 eV, so levels may lie further from one edge or both than is given, and one just inside the true gap may be missed. The edges' error also passes into the formation energies of charged states, and of those with a shallow or localised carrier.", "The remaining notes are on the crystal's structure and ground state.", "The gap in r²SCAN is typically 20 to 30% too narrow, by our tests."], "caution": "Some of these results are doubtful; see the notes after them.", "values": {"host_band_gap_eV": 3.37, "stable_charges": [0], "transition_levels": [], "formation_energy_with_fermi_level_at_valence_band_top_eV": {"0": 0.65, "-1": 4.16}, "formation_energy_with_fermi_level_in_mid_gap_eV": 0.65, "growth_for_these_energies": {"favours_the_defect": "most", "chemical_potentials_from_elements_at_0_K_eV": {"O": -3.27, "S": -1.96}, "in_equilibrium_with": ["solid ZnO from the Materials Project"]}}, "structure": {"cell": {"a": 5.39}, "sites": [["Zn", "4a", 0, 0, 0], ["S", "4c", 0.25, 0.25, 0.25]], "relaxed_in": "r²SCAN", "starting_structure": "a measured one from the Crystallography Open Database"}, "ground_state": {"method": "r²SCAN", "program": "our DFT code", "energy_above_hull_meV_per_atom": 0, "magnetic_order": "none"}, "notes_on_the_results": {"notes": ["Charges from +2 to −2 were calculated, in a supercell of 54 atoms whose images lie 11.4 Å apart. There, at one mean-value k-point, away from Γ, VASP relaxed 15 defect structures with PBEsol, and then, with r²SCAN, the best at each charge that the defect held. A relaxation stops, often at its first step in the second functional, once it is predicted to gain under 4 meV more in the first or 8 meV in the second, and that gain is counted. One that runs out of steps may have up to 50 meV left. The size correction (after Kumagai and Oba) uses a static permittivity of 8.5.", "Aligned by the mean electrostatic potential, HSE06's valence-band top lies 0.46 eV below r²SCAN's, and its conduction-band bottom 0.20 eV above r²SCAN's, whose gap is 2.71 eV with the supercell's settings. Unless it is said below, a deep level stays put while those edges move, so its depth changes by that edge's shift.", "With r²SCAN, VASP also relaxed the states that are stable or nearly so in a larger supercell, of 128 atoms whose images lie 15.2 Å apart, and corrected them likewise. That changed their energies by −0.09 eV at 0 and −0.12 eV at −1. The results include those changes, while the structures and any other state's energy are the first cell's. Counting from the valence-band top, the first cell alone gave no level in the gap.", "The defect is neutral at every Fermi level, with no level in the gap. No negative state was found to be stable in the gap (though the crossing (0/−1) lies only 0.14 eV inside the conduction band).", "At a charge of 0, it has 4 Zn at 2.08 Å, where S had 4 Zn at 2.33 Å.", "These numbers aren't settled, and are only for information. With the Fermi level at the valence-band top, the formation energy came out at 8.74 eV at a charge of −2.", "With the Fermi level at the valence-band top, the formation energy is 2.05 eV at a charge of +2. By these runs that charge is never stable, and in a larger cell the defect may not keep it."]}, "run_times": {"this_property": ["Our DFT code, r²SCAN single point (2 atoms, 6×6×6 k-mesh): 4 s on 4 vCPUs (AMD EPYC).", "Our DFT code, HSE06 single point (2 atoms, 6×6×6 k-mesh): 4 s on 16 vCPUs (AMD EPYC).", "Our DFT code, r²SCAN single point with band energies (2 atoms, 432 k-points, bands at 4 k-points): 3 s on 4 vCPUs (AMD EPYC).", "Our DFT code, r²SCAN DFPT Γ-point phonons, permittivity and Born charges with their ground state (2 atoms, 7×7×7 k-mesh, 7×7×7 k-mesh for the density and further k-points of its own for the field's response): 7 s on 4 vCPUs (AMD EPYC).", "pydefect, finite-size charge corrections, 17 runs: 2 to 3 s each on 4 vCPUs, summing to 43 s.", "Its runs, timed or not, include those on the perfect crystal, and any on an element, but not those behind its hull of competing phases."]}}